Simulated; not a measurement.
{"formula": "Rb3CdNp2O9", "space_group": "P-3m1", "property": "relaxed structure and formation energy", "method": {"name": "r²SCAN", "program": "dft", "known_error": "On compounds of Pa to Cm in our tests, with or without rVV10, it missed over 50 measured formation enthalpies by 0.07 to 0.08 eV per atom and 147 volumes by 2.2% on average."}, "notes": ["A learned potential took the relaxation's first steps, and DFT finished it. No distortion of lower symmetry was looked for, except any that an order of spins or orbitals brings, so the crystal may be unstable against one.", "The values with spin–orbit coupling rest on a further run, with no atom moved and the spins started along c. All the others leave it out. With Pa to Cm we haven't tested the coupling's effect on the formation energy against measurement, and it can differ much between functionals and between programs.", "The hull is built from a list of measured and predicted phases of these elements, in the same method. Most of those were relaxed by a learned potential and then loosely by DFT, which in a few left the potential's cell as it was.", "In our tests the cohesive energies of Th to Cm missed by up to 1 eV per atom.", "A label such as Rb1 counts that element's sites, in the structure's order.", "The formation energy is relative to bcc Rb, hcp Cd, α-Np and O₂ molecules.", "Our list of phases has no other structure of this formula, so none was compared.", "A partly filled 5f shell has several states in r²SCAN, and a calculation can end in one that is up to 0.1 eV per atom above the lowest, with another gap and another ranking of the magnetic orders.", "The moments on neptunium are the spins alone, without the orbital moment, which opposes the spin and is usually as large or larger. The real moments on neptunium, and their order, may be quite different, or they may vanish.", "Neptunium has no stable isotope, so this crystal is radioactive.", "Its gap is called direct or indirect in the zone of the magnetic cell, which is twice as large as the crystal's primitive cell and folds its bands. r²SCAN puts the filled 5f levels of neptunium too high and the empty ones too low, so the real gap may be much wider than r²SCAN's, as it was by 1.5 to 2 eV in our tests of three dioxides.", "With spin–orbit coupling a gap in r²SCAN is usually too narrow, so it needn't be nearer the real one than the gap without.", "r²SCAN can choose the wrong magnetic order, or give one to a crystal that really has none."], "caution": "Some of these results are doubtful; see the notes after them.", "structure": {"cell": {"a": 6.062, "c": 7.452}, "sites": [["Rb", "1a", 0, 0, 0], ["Rb", "2d", "1/3", "2/3", 0.344], ["Cd", "1b", 0, 0, 0.5], ["Np", "2d", "1/3", "2/3", 0.8338], ["O", "3e", 0.5, 0, 0], ["O", "6i", 0.1788, 0.8212, 0.684]], "relaxed_in": "r²SCAN", "before_relaxation": {"source": "a calculated one from the Alexandria database", "space_group": "P-3m1", "cell": {"a": 6.131, "c": 7.54}, "sites": [["Rb", "1a", 0, 0, 0], ["Rb", "2d", "1/3", "2/3", 0.3444], ["Cd", "1b", 0, 0, 0.5], ["Np", "2d", "1/3", "2/3", 0.836], ["O", "3e", 0.5, 0, 0], ["O", "6i", 0.1797, 0.8203, 0.6861]]}}, "values": {"formation_energy_eV_per_atom": -2.449, "energy_above_hull_meV_per_atom": 39, "cohesive_energy_eV_per_atom": 4.96, "band_gap_eV": 0.66, "gap_is_direct": true, "least_direct_gap_eV": 0.66, "density_g_per_cm3": 6.91, "volume_Å3_per_atom": 15.81, "magnetic_order": "antiferromagnetic", "kind_of_order_is_decided_in_this_method": true, "net_moment_μB_per_formula_unit": 0.0, "formation_energy_with_spin_orbit_eV_per_atom": -2.489, "band_gap_with_spin_orbit_eV": 0.48, "dimensions_of_bonding": 3, "is_polar": false, "nearest_neighbours_Å": {"Np–O": 1.97, "Cd–O": 2.32, "Rb–O": 3.01}, "neighbours": {"Rb1": "12 O (6 at 3.01 and 6 at 3.03 Å) [RbO₁₂ cuboctahedron]", "Rb2": "12 O (3 at 3.01, 6 at 3.04 and 3 at 3.10 Å) [RbO₁₂ cuboctahedron]", "Cd": "6 O at 2.32 Å [CdO₆ octahedron]", "Np": "6 O (3 at 1.97 and 3 at 2.14 Å) [NpO₆ octahedron]", "O1": "2 Np at 2.14 Å (180° apart) and 4 Rb (2 at 3.03 and 2 at 3.10 Å)", "O2": "1 Np at 1.97 Å, 1 Cd at 2.32 Å and 4 Rb (2 at 3.01 and 2 at 3.04 Å)"}, "shortest_distances_of_other_pairs_Å": {"Rb–Np": 3.65, "Rb–Cd": 3.69}, "lowest_mixture_of_other_formulas": [{"formula": "Rb2NpO4", "space_group": "I4/mmm", "share_of_atoms": 0.467, "formation_energy_eV_per_atom": -2.708, "structure_is_from": "the Materials Project"}, {"formula": "Rb2Np2O7", "space_group": "Imma", "share_of_atoms": 0.367, "formation_energy_eV_per_atom": -2.879, "structure_is_by_analogy": true}, {"formula": "CdO", "space_group": "Fm-3m", "share_of_atoms": 0.133, "formation_energy_eV_per_atom": -1.257, "structure_is_from": "the Materials Project"}, {"formula": "O2", "space_group": "C2/m", "share_of_atoms": 0.033, "formation_energy_eV_per_atom": -0.028, "structure_is_from": "the Materials Project"}], "energy_above_that_mixture_meV_per_atom": 39}, "notes_on_the_results": {"notes": ["Through its 6 O, Cd shares corners with 6 Np. Through its 6 O, Np shares corners with 3 Cd and 3 Np (Np–O–Np 180°). That count leaves out Rb.", "The starting structure's symmetry leaves electrons in a partly filled degenerate level, so strains that split it were tried too, and led to this state.", "Spin–orbit coupling, which the search of orders leaves out, splits an f shell's levels by itself, so the real crystal may gain nothing by distorting.", "A distortion to a lower symmetry shifts atoms by up to 0.05 Å, which is averaged out in the structure that is given. Before that averaging, half of Np has 6 O (3 at 1.96 and 3 at 2.09 Å) and half has 6 O (3 at 1.97 and 3 at 2.20 Å).", "Spin–orbit coupling changes the gap by at most a third, and on average narrows the direct gaps by under a third of the least one, so the bands are taken not to be inverted by it. Its band edges weren't searched for again with spin–orbit coupling, so its gap with that may be too wide."]}, "run_times": {"relaxation_and_ground_state": ["The learned potential PET-OMat, first guess at the structure, which DFT may not use (15 atoms): 7 s on 4 vCPUs (AMD EPYC).", "r²SCAN single point, 17 runs (15 atoms): from 18 s (100 k-points, light settings) to 7.0 min (4×4×4 k-mesh, spin-polarised, light settings) on 4 vCPUs (Intel Xeon), summing to 41 min.", "r²SCAN single point, 34 runs (spin-polarised): from 8 s (30 atoms, 50 k-points, light settings) to 6.1 min (30 atoms, 72 k-points, light settings) on 16 vCPUs, summing to 37 min.", "r²SCAN relaxation, 2 runs (15 atoms, 144 k-points, spin-polarised): 60 s (6 steps) and 4.2 min (16 steps) on 16 vCPUs.", "r²SCAN single point with band energies, 3 runs (30 atoms, spin-polarised): from 49 s (36 k-points, bands at 12 k-points) to 5.5 min (72 k-points, bands at 40 k-points) on 16 vCPUs, summing to 8.0 min.", "r²SCAN+SOC single point with band energies (30 atoms, 36 k-points, bands at 12 k-points): 4.1 min on 16 vCPUs (Intel Xeon).", "Together these used 17 vCPU-hours."]}}